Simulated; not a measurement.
{"title": "On CdF₂(111), one Cd atom takes 2 Cl in exchange for the surface's halide", "sort": "ligand exchange", "process": "A model of a step in thermal atomic layer etching. Materials and reagents are varied systematically, so this pair needn't be a known or workable etch.", "surface": "CdF₂(111). The reacting atom is one of the top Cd atoms, chosen for its low coordination. It starts with 7 F as neighbours, of which no F is terminal.", "notation": "Each energy is that of its equation's right side less the left, so it's negative where energy is released. What isn't in square brackets is a gas.", "series": [{"series": "On fluorides and fluorinated surfaces, a metal atom takes 2 Cl in exchange for the surface's halide", "what_changes": "the surface", "here": "CdF₂(111)"}, {"series": "On the (111) face of a fluorite difluoride, a metal atom takes 2 Cl in exchange for the surface's halide", "what_changes": "the compound", "here": "CdF₂"}, {"series": "On CdF₂(111), one Cd atom takes 2 of an anionic ligand in exchange for the surface's halide", "what_changes": "the ligand", "here": "Cl"}, {"series": "On CdF₂(111), one Cd atom takes one Cl after another", "what_changes": "their number", "here": 2}, {"series": "On fluorides and fluorinated surfaces, a metal atom takes as many Cl as its valence", "what_changes": "the surface", "here": "CdF₂(111)"}], "method": {"slab": "The slab was cut from the crystal, at r²SCAN+rVV10's lattice, as a stoichiometric and nonpolar one whose ending the learned potential PET-MAD chose. Both its sides were relaxed in r²SCAN+rVV10 before its lowest atoms were held. For this record DFT relaxed all but the 24 held atoms of the slab's 108 (Cd₃₆F₇₂), in a periodic cell of 13.14 by 13.14 Å at 60° (1.50 nm²) that is 27.5 Å high.", "dft": "Plane-wave PAW DFT in our DFT code, with a cutoff of 570 eV (around which the plane waves fade out), the Γ point alone, Gaussian smearing of 0.02 eV and a dipole correction. Each gas is one molecule in a box, at the same cutoff. Structures were converged on r²SCAN+rVV10's own forces, to 0.03 eV/Å unless a doubt says otherwise, by our optimiser, in which a learned potential only chooses the next point. Each energy is then a single point with a search for lower electronic states, magnetic ones included. The values in HSE06-D3(BJ), rev-vdW-DF2, RPBE and ωB97M-V are such single points on r²SCAN+rVV10's structures, and not those methods' own minima or saddles. RPBE has no dispersion term, so can put a state that dispersion binds, as it does a large adsorbed molecule, far too high.", "search": "Each changed surface was searched with the potential PET-MAD-S 1.6, learned from r²SCAN without spin, with D3(BJ) added, in 144 to 480 relaxations from random starts, short hot dynamics, ligands placed anew and hops of anions. Only forms in which every ligand is whole and bonded to the reacting atom, and no other metal atom has moved by over 1.6 Å, were counted. Those counts include a deeper search, from new starts and with more moves of anions, for the surface with 2 Cl on its Cd atom and 2 F fewer and the surface without its Cd atom and 2 F. The vacancy was also searched without the limit on moves, which gained 0.1 eV at most. Molecules' shapes and spins were searched with the learned potential OrbMol-v2. DFT relaxed the lowest one or few of each, and its own lowest is given. A lower form may exist.", "crystal": "The bulk crystal is CdF₂ in the space group Fm-3m, relaxed in r²SCAN+rVV10, with a 7×7×7 mesh of k-points."}, "known_errors": ["This sort missed our check against the temperatures at which chlorosilanes and TiCl₄ begin to etch fluoride powders, which tests only an order. Over 17 cases, the energy of an atom's whole removal from one flat face in r²SCAN+rVV10 put 28 of 38 like pairs (74%) in the measured order, where the mark was 75% and chance gives 50%. Those cases rest on seven slabs, and no other ligand or sort of surface was tested.", "A search with twice the effort and another seed led DFT to a form of one of the changed surfaces over 0.1 eV lower in 11 of 46 repeated cases (by up to 1.33 eV). Those repeats were made without any deeper search. On halides, slabs with 1.5 to 2.1 times the atoms changed 12 cases' energies by 0.076 eV on average (2.1% of their mean size), and by at most 0.22. VASP, on the same structures and where it found the same total moments, changed 26 cases' energies by 0.035 eV on average (1.3% of their mean size), and by at most 0.18. A finer k-mesh changed 24 cases' energies by 0.007 eV on average (0.2% of their mean size), and by at most 0.08.", "With two or more ligands on the atom, one search alone can miss a far lower form. ", "Molecules and crystals passed our check of the changes between like cases, against measured or tabulated enthalpies, which include the vibrations that these energies lack. r²SCAN+rVV10's mean errors, with their shares of the enthalpies' mean size, were 0.17 eV (5%) for 19 sublimations of halides, 0.10 eV (9%) for 13 gaseous dimers and adducts, 0.31 eV (33%) for 9 gas reactions that each exchange two to four F for Cl (half of it from InF₃ alone) and 0.33 eV (35%) for 4 reactions that form gaseous acetylacetonates. In the first two groups its values mostly lie above the enthalpies. On r²SCAN+rVV10's structures the four shares were 4, 8, 50 and 52% in HSE06-D3(BJ); 11, 10, 39 and 46% in rev-vdW-DF2; 43, 42, 41 and 53% in RPBE; 4, 5, 35 and 24% in ωB97M-V.", "Energies are electronic ones, extrapolated to no smearing, with no zero-point, thermal or entropy terms and no spin–orbit coupling. They hold for this slab and coverage, and the slab's size wasn't varied for this case.", "These are differences between minima. No barrier was calculated, nor any decomposition of the ligands, and each gas is the one written molecule, though some would condense or form larger ones."], "values": [{"quantity": "energy to take up the last ligand from its acid", "definition": "[the surface with 1 Cl on its Cd atom and 1 F fewer] + HCl → [the surface with 2 Cl on its Cd atom and 2 F fewer] + HF", "eV": {"r²SCAN+rVV10": -0.71, "HSE06-D3(BJ)": -0.86, "rev-vdW-DF2": -0.69, "RPBE": -0.48, "ωB97M-V": -0.72}, "agreement": "The 4 methods with dispersion agree on the sign, and span 0.17 eV, or 24% of r²SCAN+rVV10's value. RPBE, without dispersion, has the same sign as r²SCAN+rVV10."}, {"quantity": "energy for the atom to leave with its ligands", "definition": "[the surface with 2 Cl on its Cd atom and 2 F fewer] → [the surface without its Cd atom and 2 F] + CdCl₂", "eV": {"r²SCAN+rVV10": 4.61, "HSE06-D3(BJ)": 4.15, "rev-vdW-DF2": 3.65, "RPBE": 1.89, "ωB97M-V": 4.47}, "agreement": "The 4 methods with dispersion agree on the sign, and span 0.96 eV, or 21% of r²SCAN+rVV10's value. RPBE, without dispersion, has the same sign as r²SCAN+rVV10."}, {"quantity": "energy for the atom to leave as its plain halide", "definition": "[the starting surface] → [the surface without its Cd atom and 2 F] + CdF₂", "eV": {"r²SCAN+rVV10": 4.79, "HSE06-D3(BJ)": 4.23, "rev-vdW-DF2": 3.79, "RPBE": 2.42, "ωB97M-V": 4.73}, "agreement": "The 4 methods with dispersion agree on the sign, and span 1.00 eV, or 21% of r²SCAN+rVV10's value. RPBE, without dispersion, has the same sign as r²SCAN+rVV10."}, {"quantity": "energy of the whole removal from this site", "definition": "[the starting surface] + 2 HCl → [the surface without its Cd atom and 2 F] + CdCl₂ + 2 HF", "eV": {"r²SCAN+rVV10": 3.13, "HSE06-D3(BJ)": 2.38, "rev-vdW-DF2": 2.23, "RPBE": 0.9, "ωB97M-V": 2.99}, "agreement": "The 4 methods with dispersion agree on the sign, and span 0.90 eV, or 29% of r²SCAN+rVV10's value. RPBE, without dispersion, has the same sign as r²SCAN+rVV10."}, {"quantity": "energy of the whole removal from the bulk crystal", "definition": "[one Cd atom's share of the bulk crystal] + 2 HCl → CdCl₂ + 2 HF", "eV": {"r²SCAN+rVV10": 1.65, "HSE06-D3(BJ)": 1.11, "rev-vdW-DF2": 0.98, "RPBE": -0.01, "ωB97M-V": 1.47}, "agreement": "The 4 methods with dispersion agree on the sign, and span 0.67 eV, or 41% of r²SCAN+rVV10's value."}, {"quantity": "energy to take up the last ligand from another reagent", "definition": "[the surface with 1 Cl on its Cd atom and 1 F fewer] + SiCl₄ → [the surface with 2 Cl on its Cd atom and 2 F fewer] + SiFCl₃", "eV": {"r²SCAN+rVV10": -1.26, "HSE06-D3(BJ)": -1.3, "rev-vdW-DF2": -1.17, "RPBE": -0.94, "ωB97M-V": -1.24}, "agreement": "The 4 methods with dispersion agree on the sign, and span 0.13 eV, or 10% of r²SCAN+rVV10's value. RPBE, without dispersion, has the same sign as r²SCAN+rVV10."}, {"quantity": "energy of the whole removal from this site by that reagent", "definition": "[the starting surface] + 2 SiCl₄ → [the surface without its Cd atom and 2 F] + CdCl₂ + 2 SiFCl₃", "eV": {"r²SCAN+rVV10": 2.04, "HSE06-D3(BJ)": 1.51, "rev-vdW-DF2": 1.27, "RPBE": -0.03, "ωB97M-V": 1.94}, "agreement": "The 4 methods with dispersion agree on the sign, and span 0.77 eV, or 38% of r²SCAN+rVV10's value."}], "states": {"about": "All of these are r²SCAN+rVV10's, unless a key names another method. An atom's number is its place in the cell, and a bonded neighbour is any atom within about 1.3 times the sum of the covalent radii. A slab's gap and edges are those of the whole thin slab at its k-points, surface states and underside included, so they aren't the material's own. Where a molecule has no bound empty level, its LUMO is a state of its box. The dipole is the whole cell's, and is positive where its positive end is on top. Numbers differ from state to state. Positions are those of the reacting atom, its ligands and their bonded neighbours, or of the atoms around a vacancy, with the vacuum along +z.", "each": [{"state": "the starting surface", "formula": "Cd₃₆F₇₂", "bonded_neighbours_Å": {"Cd30": "F82 2.32, F85 2.32, F83 2.33, F94 2.33, F49 2.33, F80 2.33, F92 2.33"}, "bonds_that_tie_it_to_the_surface_Å": {"Cd30": [2.32, 2.32, 2.33, 2.33, 2.33, 2.33, 2.33]}, "bader_charges_e": {"Cd30": 1.53}, "gap_eV": {"r²SCAN+rVV10": 3.99, "HSE06-D3(BJ)": 5.39}, "band_edges_from_the_vacuum_eV": {"r²SCAN+rVV10": {"highest_filled": -8.62, "lowest_empty": -4.63}, "HSE06-D3(BJ)": {"highest_filled": -9.58, "lowest_empty": -4.19}}, "dipole_e_Å": 0.01, "positions_Å": "Cd30 3.29 5.69 13.00; F49 1.09 5.69 12.21; F80 3.29 5.69 10.67; F82 4.38 3.79 12.22; F83 4.38 7.59 12.22; F85 2.19 7.59 13.78; F92 2.18 3.79 13.78; F94 5.47 5.69 13.78"}, {"state": "the surface with 1 Cl on its Cd atom and 1 F fewer", "formula": "Cd₃₆ClF₇₁", "bonded_neighbours_Å": {"Cd30": "F49 2.29, F85 2.31, F92 2.31, F80 2.33, F82 2.34, F83 2.35, Cl108 2.67"}, "bonds_that_tie_it_to_the_surface_Å": {"Cd30": [2.29, 2.31, 2.31, 2.33, 2.34, 2.35]}, "ligands'_bonds_to_metal_atoms_Å": ["Cl: Cl108–Cd30 2.67, Cl108–Cd31 2.67, Cl108–Cd35 2.67"], "rise_from_its_starting_place_Å": 0.02, "bader_charges_e": {"Cd30": 1.48, "Cl108": -0.6}, "gap_eV": {"r²SCAN+rVV10": 3.65, "HSE06-D3(BJ)": 4.75}, "dipole_e_Å": -0.05}, {"state": "the surface with 2 Cl on its Cd atom and 2 F fewer", "formula": "Cd₃₆Cl₂F₇₀", "bonded_neighbours_Å": {"Cd30": "F49 2.30, F82 2.30, F84 2.31, F80 2.33, F91 2.36, Cl107 2.68, Cl108 2.68"}, "bonds_that_tie_it_to_the_surface_Å": {"Cd30": [2.3, 2.3, 2.31, 2.33, 2.36]}, "ligands'_bonds_to_metal_atoms_Å": ["Cl: Cl107–Cd30 2.68, Cl107–Cd31 2.64, Cl107–Cd35 2.66", "Cl: Cl108–Cd23 2.64, Cl108–Cd30 2.68, Cl108–Cd33 2.66"], "rise_from_its_starting_place_Å": 0.04, "bader_charges_e": {"Cd30": 1.43, "Cl107": -0.6, "Cl108": -0.6, "sum over the ligands": -1.2}, "gap_eV": {"r²SCAN+rVV10": 3.59, "HSE06-D3(BJ)": 4.65}, "band_edges_from_the_vacuum_eV": {"r²SCAN+rVV10": {"highest_filled": -8.36, "lowest_empty": -4.77}, "HSE06-D3(BJ)": {"highest_filled": -8.99, "lowest_empty": -4.34}}, "dipole_e_Å": -0.14, "positions_Å": "Cd23 -0.09 3.79 13.01; Cd30 3.25 5.75 13.03; Cd31 6.62 7.66 13.01; Cd33 3.32 1.84 13.02; Cd35 6.60 3.73 13.02; F49 2.16 7.64 13.77; F80 3.28 5.70 10.70; F82 4.40 7.58 12.24; F84 1.09 5.67 12.24; F91 4.36 3.82 12.26; Cl107 5.53 5.72 14.43; Cl108 2.14 3.76 14.43"}, {"state": "HCl", "formula": "HCl", "bonded_neighbours_Å": {"H1": "Cl2 1.28"}, "bader_charges_e": {"H1": 0.29, "Cl2": -0.29}}, {"state": "HF", "formula": "HF", "bonded_neighbours_Å": {"H1": "F2 0.92"}, "bader_charges_e": {"H1": 0.72, "F2": -0.72}}, {"state": "the surface without its Cd atom and 2 F", "formula": "Cd₃₅F₇₀", "other_starts_relaxed_by_dft_lie_higher_by_eV": [0.18, 0.27], "bonded_neighbours_Å": {"F79": "Cd29 2.22, Cd6 2.25, Cd28 2.25", "F82": "Cd30 2.22, Cd7 2.22, Cd29 2.38", "F48": "Cd24 2.19, Cd23 2.25, Cd6 2.33", "F81": "Cd34 2.19, Cd32 2.25, Cd28 2.33", "F90": "Cd32 2.18, Cd23 2.18", "Cd23": "F90 2.18, F48 2.25, F88 2.33, F73 2.34, F49 2.37, F78 2.39", "Cd32": "F90 2.18, F81 2.25, F93 2.33, F83 2.34, F80 2.37, F78 2.39", "Cd7": "F82 2.22, F44 2.24, F71 2.24, F86 2.27, F45 2.28, F91 2.31"}, "gap_eV": {"r²SCAN+rVV10": 3.49, "HSE06-D3(BJ)": 4.94}, "dipole_e_Å": 0.08, "positions_Å": "Cd7 3.45 9.62 12.95; Cd23 0.04 3.79 13.03; Cd32 3.27 1.93 13.03; F48 0.89 5.75 12.31; F79 3.29 5.69 10.60; F81 4.53 3.65 12.31; F82 4.47 7.74 12.34; F90 1.91 3.31 14.03"}, {"state": "CdCl₂", "formula": "CdCl₂", "bonded_neighbours_Å": {"Cd1": "Cl3 2.26, Cl2 2.26"}, "bader_charges_e": {"Cd1": 1.08, "Cl2": -0.54, "Cl3": -0.54}, "homo_lumo_gap_eV": {"r²SCAN+rVV10": 5.07, "HSE06-D3(BJ)": 5.96}, "positions_Å": "Cd1 8.51 8.00 8.00; Cl2 10.65 7.69 8.65; Cl3 6.36 8.31 7.36"}, {"state": "CdF₂", "formula": "CdF₂", "bonded_neighbours_Å": {"Cd1": "F3 1.92, F2 1.92"}, "bader_charges_e": {"Cd1": 1.34, "F3": -0.67}}, {"state": "SiCl₄", "formula": "SiCl₄", "bonded_neighbours_Å": {"Si1": "Cl3 2.02, Cl2 2.02, Cl5 2.02, Cl4 2.02"}, "bader_charges_e": {"Si1": 3.03, "Cl5": -0.76}}, {"state": "SiFCl₃", "formula": "SiCl₃F", "bonded_neighbours_Å": {"Si1": "F2 1.57, Cl3 2.01, Cl4 2.01, Cl5 2.01"}, "bader_charges_e": {"Si1": 3.14, "F2": -0.86, "Cl5": -0.76}}]}, "run_times": ["r²SCAN+rVV10 relaxation in our DFT code, with the learned potential PET-MAD choosing the steps, 9 runs (105 to 108 atoms): 30 to 84 s each on 16 vCPUs (AMD EPYC, Intel Xeon).", "r²SCAN+rVV10 single point in our DFT code, with a search for lower electronic states, 9 runs (105 to 108 atoms): 50 to 139 s each on 16 vCPUs (AMD EPYC, AMD EPYC 9755, Intel Xeon).", "search for low forms with the learned potential PET-MAD and D3(BJ), 7 runs (105 to 108 atoms): 926 to 3,679 s each on 16 vCPUs (AMD EPYC, Intel Xeon).", "search for low forms with the learned potential PET-MAD and D3(BJ) (108 atoms): 2,340 s on 32 vCPUs (AMD EPYC).", "rev-vdW-DF2 single point in our DFT code, with a search for lower electronic states, 5 runs (105 to 108 atoms): 38 to 128 s each on 16 vCPUs (AMD EPYC, Intel Xeon, Intel Xeon 6975P-C).", "RPBE single point in our DFT code, with a search for lower electronic states, 5 runs (105 to 108 atoms): 29 to 73 s each on 16 vCPUs (AMD EPYC, Intel Xeon).", "HSE06-D3(BJ) single point in our DFT code, with a search for lower electronic states, 3 runs (105 to 108 atoms): 15 to 16 s each on one H200.", "ωB97M-V single point in our DFT code, with a search for lower electronic states, 3 runs (105 to 108 atoms): 32 to 40 s each on one H200.", "HSE06-D3(BJ) single point in our DFT code, with a search for lower electronic states (108 atoms): 15 s on one H100.", "ωB97M-V single point in our DFT code, with a search for lower electronic states (108 atoms): 36 s on one H100.", "HSE06-D3(BJ) single point in our DFT code, with a search for lower electronic states (108 atoms): 591 s on 16 vCPUs (AMD EPYC 9755).", "ωB97M-V single point in our DFT code, with a search for lower electronic states (108 atoms): 1,546 s on 16 vCPUs (AMD EPYC 9755).", "search for a molecule's low forms with the learned potential OrbMol-v2, 6 runs (2 to 5 atoms): 9 to 18 s each on 8 vCPUs (AMD EPYC).", "r²SCAN+rVV10 relaxation of a molecule in our DFT code, with the learned potential OrbMol-v2 choosing the steps, 6 runs (2 to 5 atoms): 12 to 31 s each on 16 vCPUs (AMD EPYC, Intel Xeon).", "r²SCAN+rVV10 single point of a molecule in our DFT code, with a search for lower electronic states, 6 runs (2 to 5 atoms): 31 to 133 s each on 8 vCPUs (AMD EPYC, Intel Xeon).", "rev-vdW-DF2 single point of a molecule in our DFT code, with a search for lower electronic states, 6 runs (2 to 5 atoms): 18 to 42 s each on 8 vCPUs (AMD EPYC).", "RPBE single point of a molecule in our DFT code, with a search for lower electronic states, 6 runs (2 to 5 atoms): 9 to 26 s each on 8 vCPUs (AMD EPYC).", "HSE06-D3(BJ) single point of a molecule in our DFT code, with a search for lower electronic states, 6 runs (2 to 5 atoms): 17 to 56 s each on 8 vCPUs (AMD EPYC).", "ωB97M-V single point of a molecule in our DFT code, with a search for lower electronic states, 6 runs (2 to 5 atoms): 60 to 257 s each on 8 vCPUs (AMD EPYC, Intel Xeon).", "r²SCAN+rVV10 single point of the bulk crystal in our DFT code, with a search for lower electronic states (3 atoms): 3 s on 16 vCPUs (AMD EPYC).", "rev-vdW-DF2 single point of the bulk crystal in our DFT code, with a search for lower electronic states (3 atoms): 5 s on 16 vCPUs (AMD EPYC).", "RPBE single point of the bulk crystal in our DFT code, with a search for lower electronic states (3 atoms): 4 s on 16 vCPUs (AMD EPYC).", "HSE06-D3(BJ) single point of the bulk crystal in our DFT code, with a search for lower electronic states (3 atoms): 40 s on 16 vCPUs (AMD EPYC).", "ωB97M-V single point of the bulk crystal in our DFT code, with a search for lower electronic states (3 atoms): 17 s on one H200."]}